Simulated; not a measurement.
{"formula": "AgHgI3", "space_group": "C2/m", "property": "electric field gradients and quadrupole couplings", "method": {"name": "r²SCAN+rVV10", "program": "dft", "known_error": "These runs use's own PAW data, which differ from the ground state's."}, "notes": ["The gradients are for atoms at rest. Vzz is the tensor's principal value of largest size. A coupling is the size of eQVzz/h, for the isotope's tabulated quadrupole moment Q (Stone, IAEA, INDC(NDS)-0833, 2021). A site's number counts its element's sites in the structure's order.", "Spin–orbit coupling is left out, which can move the gradients at and beside Hg and I. In our tests it moved some heavy elements' by next to nothing, and Bi's in Bi₂Se₃ by over half.", "We haven't compared a gradient at Hg with measurement, so the known error doesn't cover it.", "The remaining notes are on the crystal's structure and ground state.", "r²SCAN+rVV10 puts Cu's and Ag's filled d levels too high, so such a compound's gap is typically 1 to 2 eV too narrow, and can close."], "structure": {"cell": {"a": 14.518, "b": 4.329, "c": 11.726, "beta": 94.18}, "sites": [["Ag", "4i", 0.1638, 0, 0.3897], ["Hg", "4i", 0.4299, 0, 0.2078], ["I", "4i", 0.1365, 0, 0.9289], ["I", "4i", 0.3635, 0, 0.4292], ["I", "4i", 0.3761, 0, 0.7693]], "relaxed_in": "r²SCAN+rVV10", "starting_structure": "a calculated one from the Alexandria database"}, "values": {"sites": {"Ag": {"Vzz_1e21_V_per_m2": 3.92, "asymmetry": 0.21}, "Hg": {"Vzz_1e21_V_per_m2": -4.11, "asymmetry": 0.26, "Vzz_axis": "at 34° to its shortest bond (to I)", "isotope": "201Hg", "quadrupole_coupling_size_MHz": 38.4, "highest_NQR_line_MHz": 19.4}, "I1": {"Vzz_1e21_V_per_m2": -49.9, "asymmetry": 0.28, "isotope": "127I", "quadrupole_coupling_size_MHz": 831, "highest_NQR_line_MHz": 245}, "I2": {"Vzz_1e21_V_per_m2": 38.3, "asymmetry": 0.14, "isotope": "127I", "quadrupole_coupling_size_MHz": 637, "highest_NQR_line_MHz": 190}, "I3": {"Vzz_1e21_V_per_m2": 31.8, "asymmetry": 0.32, "isotope": "127I", "quadrupole_coupling_size_MHz": 528, "highest_NQR_line_MHz": 155}}}, "ground_state": {"method": "r²SCAN+rVV10", "program": "dft", "energy_above_hull_meV_per_atom": 28, "magnetic_order": "none"}, "run_times": {"this_property": ["r²SCAN+rVV10 single point with electric field gradients (10 atoms, 108 k-points): 24 s on 4 vCPUs (Intel Xeon)."]}}